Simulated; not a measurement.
{"formula": "SrTaON2", "space_group": "C2/m", "property": "relaxed structure and formation energy", "method": {"name": "r²SCAN", "program": "dft", "known_error": "On compounds other than oxides and halides in our tests, it missed measured formation enthalpies by 0.06 eV per atom and volumes by 1.6% on average. Its competing phases and elements may have used any of our builds. Put on one zero, their energies agreed within 0.13 meV per atom in nine of ten, but about one magnetic run in fifty ended in another state."}, "notes": ["A learned potential took the relaxation's first steps, and DFT finished it. No distortion of lower symmetry was looked for, except any that an order of spins or orbitals brings, so the crystal may be unstable against one.", "The values with spin–orbit coupling rest on a further run, with no atom moved. All the others leave it out.", "The hull is built from a list of measured and predicted phases of these elements, in the same method. Most of those were relaxed by a learned potential and then loosely by DFT, which in a few left the potential's cell as it was.", "In our tests the cohesive energies of 22 transition metals missed by 0.4 eV per atom on average, and a compound carries its elements' errors in proportion.", "A label such as N1 counts that element's sites, in the structure's order.", "The formation energy is relative to fcc Sr (ferromagnetic in r²SCAN, unlike the real metal; the moments lower that metal by about 8 meV per Sr atom), bcc Ta, O₂ molecules and N₂ molecules.", "Our list of phases has no other structure of this formula, so none was compared.", "The gap in r²SCAN is typically 20 to 30% too narrow, by our tests."], "values": {"formation_energy_eV_per_atom": -1.822, "energy_above_hull_meV_per_atom": 95, "cohesive_energy_eV_per_atom": 6.26, "band_gap_eV": 2.32, "gap_is_direct": false, "least_direct_gap_eV": 2.47, "density_g_per_cm3": 6.52, "volume_Å3_per_atom": 15.91, "magnetic_order": "none", "formation_energy_with_spin_orbit_eV_per_atom": -1.818, "band_gap_with_spin_orbit_eV": 2.31, "least_direct_gap_with_spin_orbit_eV": 2.46, "dimensions_of_bonding": 3, "is_polar": false, "nearest_neighbours_Å": {"N–N": 1.36, "Ta–O": 1.87, "Ta–N": 1.96, "Sr–O": 2.45}, "neighbours": {"Sr": "2 O at 2.45 Å and 5 N (1 at 2.58, 2 at 2.67 and 2 at 2.69 Å)", "Ta": "1 O at 1.87 Å and 4 N (1 at 1.96, 2 at 2.04 and 1 at 2.13 Å)", "O": "1 Ta at 1.87 Å and 2 Sr at 2.45 Å", "N1": "3 Ta (2 at 2.04 and 1 at 2.13 Å) and 1 Sr at 2.58 Å", "N2": "1 N at 1.36 Å, 1 Ta at 1.96 Å (N–N–Ta 169°) and 4 Sr (2 at 2.67 and 2 at 2.69 Å)"}, "shortest_distances_of_other_pairs_Å": {"Ta–Ta": 3.22, "Sr–Ta": 3.48, "Sr–Sr": 3.65}, "lowest_mixture_of_other_formulas": [{"formula": "SrTaO2N", "space_group": "Pmc2_1", "share_of_atoms": 0.5, "formation_energy_eV_per_atom": -2.678, "structure_is_from": "the Materials Project"}, {"formula": "Sr2TaN3", "space_group": "C2/c", "share_of_atoms": 0.3, "formation_energy_eV_per_atom": -1.357, "structure_is_from": "the Materials Project"}, {"formula": "Ta3N5", "space_group": "Cmcm", "share_of_atoms": 0.133, "formation_energy_eV_per_atom": -1.274, "structure_is_from": "the Materials Project"}, {"formula": "N2", "space_group": "Pa-3", "share_of_atoms": 0.067, "formation_energy_eV_per_atom": -0.016, "structure_is_from": "the Materials Project"}], "energy_above_that_mixture_meV_per_atom": 95}, "structure": {"cell": {"a": 15.032, "b": 3.654, "c": 6.086, "beta": 107.85}, "sites": [["Sr", "4i", 0.0824, 0, 0.2944], ["Ta", "4i", 0.3416, 0, 0.1009], ["O", "4i", 0.3798, 0, 0.4242], ["N", "4i", 0.1947, 0, 0.0484], ["N", "4i", 0.463, 0, 0.0422]], "relaxed_in": "r²SCAN", "before_relaxation": {"source": "a calculated one from the Open Quantum Materials Database", "space_group": "C2/m", "cell": {"a": 15.033, "b": 3.655, "c": 6.083, "beta": 107.79}, "sites": [["Sr", "4i", 0.0833, 0, 0.2947], ["Ta", "4i", 0.3416, 0, 0.1026], ["O", "4i", 0.379, 0, 0.4283], ["N", "4i", 0.1944, 0, 0.0499], ["N", "4i", 0.4634, 0, 0.0432]]}}, "notes_on_the_results": {"notes": ["Through its 2 O and 5 N, Sr shares faces with 3 Sr, edges with 2 Sr and 2 Ta, and corners with 5 Ta. Through its 1 O and 4 N, Ta shares edges with 2 Sr and 2 Ta, and corners with 5 Sr and 2 Ta (Ta–N–Ta 127°).", "No moments survive from a start with parallel spins.", "The band gap is indirect, from a point near k = (0.26, 0.3, −0.03) to the zone-boundary point k = (1, 0, 0). The least direct gap lies at the zone-boundary point k = (1, 0, 0). Here k is in the reciprocal axes of the conventional cell."]}, "run_times": {"relaxation_and_ground_state": ["The learned potential PET-MAD, first guess at the structure, which DFT may not use (10 atoms): 17 s on 4 vCPUs (AMD EPYC).", "r²SCAN single point, 3 runs (10 atoms): from 6 s (48 k-points) to 10 s (240 k-points) on 4 vCPUs (AMD EPYC), summing to 24 s.", "r²SCAN relaxation (10 atoms, 60 k-points, 6 steps): 14 s on 4 vCPUs (AMD EPYC).", "r²SCAN single point with band energies (10 atoms, 60 k-points, bands at 146 k-points): 6 s on 16 vCPUs (AMD EPYC).", "r²SCAN single point with band energies, 2 runs (10 atoms, 60 k-points): 9 s (bands at 15 k-points) and 11 s (bands at 55 k-points) on 4 vCPUs (AMD EPYC).", "r²SCAN+SOC single point with band energies (10 atoms, 48 k-points, bands at 9 k-points): 6 s on 16 vCPUs (AMD EPYC).", "Together these used 8.2 vCPU-minutes."]}}